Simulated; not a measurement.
{"formula": "HfNiPtAl", "space_group": "F-43m", "property": "optical response and colour of a metal", "method": {"name": "r²SCAN", "program": "dft", "known_error": "In our tests on 21 metals, its reflectance near 633 nm missed the measured one by 4 percentage points in the median, but by 19 to 28 in copper, TiN and AuAl₂, and in an earlier test by 38 in VN."}, "notes": ["The spectrum is that of independent particles, without local fields or spin–orbit coupling. The free electrons' damping isn't calculated, but taken as 0.1 eV. The transitions between bands are smeared by 0.1 eV, and their lifetimes, which would smooth peaks and dips, are left out.", "A reflectance is a flat surface's at normal incidence, and the colour is that of its mirror reflection in daylight. They and ε are means over polarisations. The film is free-standing and has that mean ε, and the sunlight is AM1.5G. The sphere is far smaller than the wavelength, and a value for a range is a mean over photon energy. The dip is the lowest clear local minimum from 390 to 750 nm, and its place is only rough.", "The lowest plasmon is taken as the first energy at which ε₁ rises through zero with an ε₂ under 2, or under 5 if that zero is sharp. The strongest peak of energy loss can lie far higher. Over 8 eV ε₁ often grazes zero, so the plasmon can be many eV wide, and another zero could have counted. Its energy hasn't been tested against measurement."], "structure": {"cell": {"a": 6.249}, "sites": [["Hf", "4a", 0, 0, 0], ["Ni", "4c", 0.25, 0.25, 0.25], ["Pt", "4d", 0.75, 0.75, 0.75], ["Al", "4b", 0.5, 0.5, 0.5]], "relaxed_in": "r²SCAN", "starting_structure": "a calculated one from the Open Quantum Materials Database"}, "values": {"unscreened_plasma_energy_of_free_electrons_eV": 4.83, "lowest_plasmon_eV": 16.28, "interband_onset_eV": null, "reflectance_percent": {"450 nm": 41, "550 nm": 42, "633 nm": 33, "650 nm": 32}, "permittivity_at_633_nm": {"ε1": 5.2, "ε2": 8.4}, "dip_in_reflectance": {"wavelength_nm": 660, "reflectance_percent": 31}, "interband_ε2": {"0.5 eV": 40, "0.75 eV": 56, "1 eV": 29, "1.25 eV": 15, "1.5 eV": 9.3, "2 eV": 8.8, "3 eV": 12, "5 eV": 12}, "colour_CIELAB": {"L*": 69, "a*": -6, "b*": -1, "C*": 6}, "sunlight_absorbed_by_an_opaque_piece_percent": 46, "daylight_through_a_10_nm_film_percent": 35, "absorption_of_a_small_sphere_in_water_um2_per_um3": {"400 to 700 nm": 16, "700 to 1350 nm": 9.8}, "mean_interband_ε2_from_800_to_2500_nm": 30}, "ground_state": {"method": "r²SCAN", "program": "dft", "energy_above_hull_meV_per_atom": 85, "magnetic_order": "none"}, "notes_on_the_results": {"notes": ["The mean ε₁ first rises through zero at 1.77 eV, but with an ε₂ of 7.4 that is too damped to count as a plasmon. The lowest zero that is sharp, or has little loss, is the plasmon at 16.28 eV.", "Up to 8 eV, the mean ε₂ of the transitions between bands has local peaks of 14 at 2.3 eV and 15 at 4.5 eV. It is already over 1 at 0.3 eV, the lowest energy that is looked at, so no onset is given. A clear window, in which it stays under 1 just above the plasmon, is looked for only where the plasmon lies under 5 eV.", "Between 0.5 and 5 eV, a small sphere of it in water absorbs with its most prominent peak at 1.72 eV, where its cross-section for each volume is 22 μm² per μm³ and ε is −1.5 + 7.9i. By 5 eV that cross-section has risen further, to 42. The sphere's plasmon needs ε₁ near −3.5 and a small ε₂."]}, "run_times": {"this_property": ["r²SCAN single point with independent-particle optics (4 atoms, 1,024 k-points, 69 bands, k·p interpolation between the k-points): 30 s on 4 vCPUs (Intel Xeon)."]}}